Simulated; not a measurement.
{"material": "amorphous SiO₂/largely crystalline HfO₂ with an oxide layer of 50% Al and 50% B", "family": "dipole layers between amorphous silica and largely crystalline hafnia", "design": {"dopant": "Al", "codopant": "B", "share": 50}, "added_cations_1e14_per_cm2": {"Al": 3.63, "B": 3.63}, "method": "Learned potentials made this structure. NEP89 quenched the two films, and PET-MAD relaxed them, and then, with every mass set to 25 u, melted the middle of the stack at 5000 K, held it at 3200 K for 4.5 ps, cooled it to 1400 K in 9 ps and then to 100 K, and relaxed it. r²SCAN at 500 eV (PAW, Γ point, dipole correction) then relaxed it for up to 12 steps, towards 0.12 eV/Å. Atoms tagged 0 stayed where the potentials put them, and those tagged 2 moved as one body. The undoped stacks' and crystalline oxides' values were calculated beforehand in the DFT code, with the same PAW files. A threshold shift is the vacuum step of a blank, which is the same stack with a layer of HfO₂, less this stack's.", "check_against_measurements": "This method missed its check: for six elements, differences between mean shifts were 0.32 V off, where 0.25 was allowed and predicting no change gives 0.44. That supports a large change's direction, and not its size. The other quantities are unchecked. Measured with Al alone, in other stacks: +40 mV for each 10¹⁴/cm² (Suarez-Segovia et al., IEEE Electron Device Letters), and +0.12 V for 0.56 nm of its oxide (Zheng et al., IEEE Transactions on Electron Devices, 2022). No measured shift was compared for B.", "limits": "There is no silicon channel, gate metal or fixed charge, and the layer was put at the interface by hand. The potentials have no explicit long-range electrostatics. PET-MAD's energies favour large dipoles more than r²SCAN's do, so it probably exaggerates differences between layers. The slab's free faces can set its gap. The melt's height is fixed by an assumed volume for each oxide, which the added thickness mostly repeats.", "note": "This is one small glass. Its step scatters from glass to glass by 0.6 to 1.2 V, depending on the layer, so only the mean of many is a prediction. A state's shares are as the DFT code divides it among the atoms, and another division would give other shares.", "zero_of_the_shifts": "The blank only adds HfO₂ to HfO₂, which should shift nothing, yet its vacuum step lies 0.26 ± 0.05 V from that of the stack with no layer, for an unknown cause. So the zero of these shifts is unsure by about that much, and those from the blank were mostly more negative than the measured ones.", "threshold_shift_of_all_cells_V": {"mean": 0.003, "standard_error": 0.094, "cells": 128, "mean_from_the_stack_with_no_layer": 0.268}, "r2SCAN": {"vacuum_step_hafnia_less_silica_eV": -3.425, "slab_gap_eV": 3.181, "highest_filled_state_shares": {"Si": 0.03, "O": 0.96, "Hf": 0.0, "Al": 0.01, "B": 0.0}, "lowest_empty_state_shares": {"Si": 0.0, "O": 0.4, "Hf": 0.6, "Al": 0.0, "B": 0.0}, "threshold_shift_V": 1.404, "largest_force_left_eV_per_angstrom": 0.067, "dopants": {"Al": {"effective_coordination_number": 3.88, "oxygen_bond_angstrom": 1.756, "share_of_its_oxygens_on_Si": 0.44, "share_of_its_oxygens_on_Hf": 0.44}, "B": {"effective_coordination_number": 2.87, "oxygen_bond_angstrom": 1.368, "share_of_its_oxygens_on_Si": 0.0, "share_of_its_oxygens_on_Hf": 0.64}}, "Si_O_Si_bridges": 44, "oxygens_on_one_Si": 8, "O_O_bonds": 0}, "structure_from_the_learned_potentials": {"cell_angstrom": [10.5, 10.5, 28.0], "elements": "Si O O Si O O Si O O O O O O O O O O O Si Si O Si O O O O Si Si O O Si O O Si Si O Si O Si Si O O O O Si Si O O O O O O O Si Si O O O Si Si Si O O Si O O O Si O O O Si O Hf Hf O Hf O O O Hf O O Hf O O O O O O Hf Hf Hf O O O O Hf O Hf Hf O O Hf Hf O O Hf O Hf Hf O Hf O Hf O Hf O O O O O Hf O O Hf O O O Hf O O O O O O O O O O O Hf O Hf O Al O O B O Al O O B O O O O O Al O B B Al", "tags": "11011001011100100110111101100100010001010000011110010010001101101000101011122212211221222112121122221112122112222112111122112212112121122122111211111111111111111111", "positions_angstrom": [[4.157, 9.812, 11.329], [3.468, 6.623, 9.654], [6.627, 9.704, 5.207], [9.382, 1.795, 11.711], [3.822, 3.17, 15.334], [6.718, 4.893, 7.401], [4.509, 2.993, 8.114], [5.884, 2.929, 8.962], [7.6, 8.615, 7.499], [0.184, 0.8, 11.99], [7.079, 6.313, 11.917], [6.94, 9.273, 10.261], [5.556, 5.339, 5.064], [1.045, 4.351, 5.724], [4.216, 9.9, 9.701], [8.348, 3.036, 8.064], [1.243, 9.675, 5.338], [7.618, 4.595, 9.996], [7.576, 6.326, 15.214], [0.204, 8.68, 6.114], [3.774, 8.295, 11.687], [7.166, 10.044, 11.71], [2.923, 0.27, 11.845], [1.806, 6.481, 11.729], [4.457, 6.346, 7.183], [8.024, 0.919, 11.48], [3.372, 6.764, 11.304], [7.862, 9.688, 6.284], [9.864, 2.401, 6.027], [9.595, 5.93, 11.322], [4.021, 10.445, 8.224], [7.293, 3.114, 5.616], [2.915, 6.08, 5.09], [0.714, 3.105, 9.689], [3.371, 5.82, 8.246], [4.822, 3.277, 6.534], [7.117, 3.914, 8.644], [9.282, 9.311, 9.622], [1.555, 5.878, 5.98], [8.061, 5.979, 10.732], [3.652, 4.265, 8.664], [3.831, 10.454, 5.103], [1.917, 5.953, 7.561], [3.85, 1.557, 8.313], [6.113, 4.17, 6.062], [1.527, 0.617, 11.077], [8.001, 7.014, 9.476], [0.994, 4.639, 10.096], [5.557, 10.279, 12.036], [1.891, 1.73, 5.956], [5.171, 9.845, 7.242], [1.776, 2.024, 10.291], [8.015, 0.734, 6.772], [0.844, 2.901, 6.461], [0.597, 6.075, 10.73], [9.223, 9.119, 5.606], [2.683, 10.059, 7.388], [0.941, 3.118, 8.074], [0.29, 8.841, 9.309], [7.905, 8.58, 9.15], [2.395, 0.167, 5.901], [4.317, 5.812, 12.149], [7.95, 9.274, 12.942], [8.362, 2.306, 6.593], [1.283, 9.871, 10.045], [4.749, 7.971, 5.184], [0.517, 7.113, 5.723], [4.431, 6.442, 5.569], [0.548, 7.3, 9.667], [0.293, 8.938, 7.721], [9.798, 2.617, 10.35], [5.069, 9.499, 5.643], [10.122, 7.448, 19.287], [6.278, 2.284, 18.818], [9.116, 0.32, 17.444], [3.548, 9.106, 21.117], [4.665, 7.358, 21.406], [6.03, 0.355, 22.878], [9.979, 5.694, 17.428], [3.546, 5.612, 21.117], [4.663, 0.357, 21.403], [10.232, 3.473, 15.579], [10.2, 3.717, 19.064], [7.329, 9.1, 22.506], [3.548, 2.109, 21.115], [2.238, 3.823, 19.061], [8.798, 5.604, 21.118], [6.074, 2.101, 20.92], [8.473, 0.351, 22.928], [7.756, 3.366, 15.668], [8.826, 7.421, 17.688], [2.08, 9.105, 22.51], [3.66, 3.879, 17.461], [3.224, 3.859, 22.93], [7.545, 5.798, 16.865], [4.89, 3.898, 19.27], [8.473, 3.849, 22.927], [4.663, 3.86, 21.403], [8.478, 7.353, 22.934], [7.325, 2.1, 22.504], [1.113, 9.103, 18.917], [7.932, 9.372, 18.102], [1.333, 1.735, 14.999], [2.077, 2.107, 22.505], [3.394, 7.201, 17.383], [0.781, 3.857, 22.879], [8.8, 9.1, 21.117], [0.997, 5.455, 18.775], [2.296, 5.462, 17.148], [9.917, 7.352, 21.409], [9.913, 3.852, 21.404], [0.828, 9.096, 20.926], [7.328, 5.602, 22.506], [10.164, 0.295, 19.22], [6.046, 9.031, 18.788], [3.229, 7.359, 22.936], [1.296, 1.976, 18.826], [4.572, 8.948, 17.199], [4.799, 5.686, 17.226], [5.438, 0.406, 19.176], [6.076, 9.099, 20.922], [6.036, 7.353, 22.88], [5.852, 2.945, 14.964], [5.482, 2.787, 17.11], [6.031, 3.856, 22.878], [2.077, 5.608, 22.509], [2.223, 0.175, 19.018], [0.824, 2.101, 20.922], [6.184, 10.177, 16.246], [8.826, 3.959, 17.368], [6.076, 5.602, 20.921], [10.407, 9.017, 17.12], [0.826, 5.601, 20.924], [8.367, 0.028, 15.441], [2.692, 2.098, 17.345], [3.224, 0.358, 22.928], [8.797, 2.1, 21.114], [2.161, 7.344, 18.93], [0.786, 7.352, 22.885], [0.782, 0.357, 22.879], [8.034, 1.858, 17.929], [6.141, 5.637, 18.733], [4.812, 7.374, 19.209], [9.914, 0.351, 21.404], [0.122, 1.736, 17.057], [8.929, 3.783, 14.321], [7.449, 4.096, 18.857], [6.117, 4.004, 13.432], [6.981, 0.314, 15.311], [9.177, 2.791, 12.96], [5.844, 5.67, 12.942], [8.694, 5.5, 14.421], [3.896, 0.209, 15.644], [4.8, 9.998, 16.287], [6.477, 1.153, 14.424], [6.14, 6.446, 14.556], [1.971, 8.257, 16.289], [8.265, 7.807, 15.587], [7.322, 7.243, 18.99], [8.877, 9.067, 14.399], [0.113, 8.868, 14.75], [0.735, 8.685, 15.914], [0.435, 2.325, 15.776], [2.944, 1.661, 15.64]]}, "structure_after_r2SCAN": {"cell_angstrom": [10.5, 10.5, 28.0], "elements": "Si O O Si O O Si O O O O O O O O O O O Si Si O Si O O O O Si Si O O Si O O Si Si O Si O Si Si O O O O Si Si O O O O O O O Si Si O O O Si Si Si O O Si O O O Si O O O Si O Hf Hf O Hf O O O Hf O O Hf O O O O O O Hf Hf Hf O O O O Hf O Hf Hf O O Hf Hf O O Hf O Hf Hf O Hf O Hf O Hf O O O O O Hf O O Hf O O O Hf O O O O O O O O O O O Hf O Hf O Al O O B O Al O O B O O O O O Al O B B Al", "tags": "11011001011100100110111101100100010001010000011110010010001101101000101011122212211221222112121122221112122112222112111122112212112121122122111211111111111111111111", "positions_angstrom": [[4.004, 9.771, 11.307], [3.383, 6.665, 9.628], [6.627, 9.704, 5.207], [9.247, 1.695, 11.536], [3.522, 3.056, 14.915], [6.718, 4.893, 7.401], [4.509, 2.993, 8.114], [5.88, 2.936, 8.968], [7.6, 8.615, 7.499], [0.023, 0.704, 11.904], [6.918, 6.374, 11.788], [6.781, 9.244, 10.094], [5.556, 5.339, 5.064], [1.045, 4.351, 5.724], [4.077, 9.858, 9.696], [8.348, 3.036, 8.064], [1.243, 9.675, 5.338], [7.605, 4.56, 10.019], [7.31, 6.243, 14.914], [0.204, 8.68, 6.114], [3.667, 8.255, 11.721], [6.995, 10.011, 11.519], [2.784, 0.22, 11.881], [1.658, 6.51, 11.705], [4.457, 6.346, 7.183], [7.87, 0.865, 11.294], [3.217, 6.762, 11.254], [7.862, 9.688, 6.284], [9.864, 2.401, 6.027], [9.483, 5.941, 11.346], [4.021, 10.445, 8.224], [7.293, 3.114, 5.616], [2.915, 6.08, 5.09], [0.661, 3.052, 9.662], [3.371, 5.82, 8.246], [4.822, 3.277, 6.534], [7.117, 3.914, 8.644], [9.213, 9.254, 9.64], [1.555, 5.878, 5.98], [7.982, 5.983, 10.687], [3.652, 4.265, 8.664], [3.831, 10.454, 5.103], [1.917, 5.953, 7.561], [3.85, 1.557, 8.313], [6.113, 4.17, 6.062], [1.41, 0.55, 11.053], [7.952, 6.977, 9.416], [0.876, 4.574, 10.161], [5.423, 10.256, 11.937], [1.891, 1.73, 5.956], [5.171, 9.845, 7.242], [1.7, 1.964, 10.299], [8.015, 0.734, 6.772], [0.844, 2.901, 6.461], [0.472, 6.04, 10.71], [9.223, 9.119, 5.606], [2.683, 10.059, 7.388], [0.941, 3.118, 8.074], [0.215, 8.778, 9.294], [7.849, 8.543, 9.105], [2.395, 0.167, 5.901], [4.102, 5.705, 12.033], [7.762, 9.169, 12.69], [8.362, 2.306, 6.593], [1.225, 9.771, 10.063], [4.749, 7.971, 5.184], [0.517, 7.113, 5.723], [4.431, 6.442, 5.569], [0.426, 7.218, 9.604], [0.293, 8.938, 7.721], [9.725, 2.501, 10.206], [5.069, 9.499, 5.643], [9.796, 7.362, 18.91], [5.92, 2.173, 18.404], [8.768, 0.228, 17.103], [3.19, 8.984, 20.704], [4.308, 7.235, 20.993], [5.673, 0.232, 22.466], [9.644, 5.61, 17.086], [3.189, 5.489, 20.705], [4.305, 0.234, 20.991], [9.906, 3.334, 15.346], [9.866, 3.587, 18.672], [6.971, 8.978, 22.094], [3.19, 1.986, 20.703], [1.901, 3.689, 18.618], [8.441, 5.481, 20.705], [5.717, 1.978, 20.507], [8.115, 0.228, 22.516], [7.425, 3.31, 15.35], [8.477, 7.338, 17.368], [1.722, 8.982, 22.098], [3.318, 3.761, 17.006], [2.866, 3.736, 22.517], [7.222, 5.72, 16.558], [4.528, 3.77, 18.859], [8.115, 3.727, 22.515], [4.305, 3.737, 20.991], [8.12, 7.23, 22.522], [6.968, 1.978, 22.092], [0.81, 8.958, 18.486], [7.567, 9.288, 17.762], [1.024, 1.672, 14.588], [1.72, 1.984, 22.093], [3.092, 7.077, 17.053], [0.424, 3.735, 22.467], [8.442, 8.978, 20.704], [0.686, 5.332, 18.373], [1.967, 5.381, 16.745], [9.559, 7.23, 20.996], [9.555, 3.73, 20.992], [0.471, 8.973, 20.514], [6.97, 5.479, 22.094], [9.844, 0.172, 18.845], [5.692, 8.929, 18.374], [2.872, 7.237, 22.524], [0.991, 1.823, 18.412], [4.268, 8.803, 16.754], [4.473, 5.559, 16.831], [5.071, 0.291, 18.769], [5.718, 8.976, 20.51], [5.678, 7.23, 22.467], [5.572, 2.86, 14.563], [5.167, 2.702, 16.699], [5.674, 3.733, 22.465], [1.72, 5.485, 22.097], [1.906, 0.042, 18.654], [0.467, 1.978, 20.509], [5.888, 10.001, 15.781], [8.48, 3.889, 17.03], [5.718, 5.48, 20.509], [9.998, 8.917, 16.779], [0.468, 5.478, 20.511], [8.103, -0.081, 15.113], [2.383, 1.958, 16.911], [2.866, 0.236, 22.516], [8.44, 1.977, 20.701], [1.846, 7.185, 18.612], [0.428, 7.229, 22.472], [0.424, 0.234, 22.467], [7.695, 1.769, 17.562], [5.806, 5.517, 18.34], [4.45, 7.257, 18.799], [9.556, 0.229, 20.992], [-0.142, 1.488, 16.658], [8.643, 3.709, 14.046], [7.092, 3.98, 18.512], [5.985, 3.927, 13.08], [6.722, 0.194, 14.923], [8.998, 2.709, 12.752], [5.668, 5.606, 12.68], [8.453, 5.42, 14.172], [3.599, 0.082, 15.211], [4.503, 9.85, 15.831], [6.275, 1.1, 14.077], [5.856, 6.337, 14.315], [1.625, 8.298, 16.176], [8.006, 7.713, 15.28], [6.954, 7.148, 18.648], [8.668, 8.96, 14.112], [-0.103, 8.773, 14.439], [0.409, 8.633, 15.652], [0.129, 2.178, 15.424], [2.644, 1.534, 15.189]]}, "run_times": ["melt and quench of 2 cells with the learned potential PET-MAD, 64 runs (164 atoms): 2,103 to 6,297 s each on 4 vCPUs (AMD EPYC, Intel Xeon).", "r²SCAN relaxation, 128 runs (164 atoms): 118 to 925 s each on 16 vCPUs (AMD EPYC, Intel Xeon).", "HSE06 single point, 4 runs (164 atoms): 369 to 558 s each on 16 vCPUs (AMD EPYC)."]}